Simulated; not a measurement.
{"formula": "Ti4WIr3", "space_group": "P4/mmm", "property": "plasma frequency and Fermi velocity", "method": {"name": "r²SCAN", "program": "The DFT code and BoltzTraP2 26.3.1", "known_error": "In our tests on 28 metals, its plasma frequencies missed the measured ones by 13% in the median and were mostly too high, most of all in the magnets Fe and FeSn, at 1.7 and 2.6 times the measured."}, "notes": ["BoltzTraP2 interpolated the bands from 7200 irreducible k-points. The sums over the Fermi surface are at 300 K, without spin–orbit coupling. The plasma frequency is Drude's, unscreened. All electrons are taken to have one mean free path λ, which isn't calculated. Correlations that make electrons heavier are left out."], "caution": "The crystal's structure or ground state is in some doubt; see the notes after the results.", "structure": {"cell": {"a": 3.137, "c": 12.281}, "sites": [["Ti", "2g", 0, 0, 0.124], ["Ti", "2g", 0, 0, 0.3751], ["W", "1c", 0.5, 0.5, 0], ["Ir", "1d", 0.5, 0.5, 0.5], ["Ir", "2h", 0.5, 0.5, 0.2564]], "relaxed_in": "r²SCAN", "starting_structure": "a guess, made by putting other elements into a known structure and scaling its cell"}, "values": {"plasma_frequency_eV": 4.11, "rms_fermi_velocity_1e5_m_per_s": 3.5, "resistivity_times_mean_free_path_1e-16_ohm_m2": 10.8, "lowest_plasma_frequency_eV": 2.16, "highest_plasma_frequency_eV": 4.79, "resistivity_times_mean_free_path_along_best_axis_1e-16_ohm_m2": 8.03, "resistivity_times_mean_free_path_along_worst_axis_1e-16_ohm_m2": 35.9}, "ground_state": {"method": "r²SCAN", "program": "dft", "energy_above_hull_meV_per_atom": 74, "magnetic_order": "none"}, "notes_on_the_results": {"notes": ["The plasma frequency is 4.79 eV in the ab plane and 2.16 along c, with a root mean square of 4.11. On their own k-mesh, these sums have 0.80 states per eV and atom at the Fermi level.", "The resistivity times λ is 8.03 × 10⁻¹⁶ Ω m² in the ab plane and 35.9 along c, with a harmonic mean of 10.8.", "The remaining notes are on the crystal's structure and ground state.", "The crystal lies 74 meV per atom above another structure of this formula, one from Alexandria in space group I4/mmm."]}, "run_times": {"this_property": ["r²SCAN single point with band energies, 2 runs (8 atoms, 392 k-points): 25 s (bands at 180 k-points) and 26 s (bands at 84 k-points) on 4 vCPUs (Intel Xeon).", "r²SCAN single point with band energies, 15 runs (8 atoms, 392 k-points): from 7 s (bands at 320 k-points) to 38 s (bands at 1,337 k-points) on 16 vCPUs, summing to 5.0 min.", "BoltzTraP2, band interpolation and Boltzmann transport, 5 runs (8 atoms, 9 bands): from 4 s (84 irreducible k-points) to 55 s (2,673 irreducible k-points) on 4 vCPUs (Intel Xeon), summing to 82 s.", "BoltzTraP2, band interpolation and Boltzmann transport (8 atoms, 9 bands, 7,200 irreducible k-points): 3.8 min on 32 vCPUs (AMD EPYC).", "Together these used 3.5 vCPU-hours."]}}